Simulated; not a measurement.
{"formula": "TlYSn2Br8", "space_group": "P2/m", "property": "orbital make-up of the electronic states", "method": {"name": "r²SCAN+rVV10, with Löwdin's projections of the states", "program": "our DFT code", "known_error": "In our tests on 61 crystals, our DFT code and VASP agreed within 0.05 eV on a centre and 1 point on a share nine times in ten, but another choice of orbitals often changes a share by 10 to 60% of itself, and typically moves a centre by 0.1 eV, or by 0.3 for an early metal's d and 0.7 for a metal's p."}, "notes": ["Our DFT code projects the states on free atoms' orbitals, made orthogonal by Löwdin's method, and our own script averages over energy, so counts and shares are approximate.", "A shell's centre is the mean energy of the middle 80% of its filled states, over all its element's atoms, and its marks are the means around their 10% and 90% points. Its count includes its share of the bonds, so a formally empty shell has one too.", "Energies are from the valence-band top, and states are counted down to −17 eV. A shell may have gaps between its marks, so its centre is a mean and needn't be a level. Weight in a distant band can pull a mark far out, and the centre too.", "The shares of the highest filled and the lowest empty state are means over any states that are degenerate with them. Those within 0.3 eV can differ, since a flatter band nearby can outweigh that state.", "The rest of the states lies in shells that aren't named, such as most elements' outer s, or in no orbital, as between the atoms. Most metals' empty p shells aren't projected on, so their neighbours' counts and shares take in part of that weight.", "The d shell of Y is wide enough to take in part of the neighbours' states, so its weight in the filled states can be too high.", "These states are calculated without spin–orbit coupling, which would split Br 4p, Sn 5p and Tl 6p.", "The remaining notes are on the crystal's structure and ground state.", "The gap of a halide in r²SCAN+rVV10 is typically 25 to 35% too narrow, by our tests."], "structure": {"cell": {"a": 6.704, "b": 8.906, "c": 7.079, "beta": 91.08}, "sites": [["Tl", "1a", 0, 0, 0], ["Y", "1b", 0, 0.5, 0], ["Sn", "2l", 0.5, 0.2489, 0.5], ["Br", "2m", 0.2618, 0, 0.6228], ["Br", "2n", 0.2256, 0.5, 0.6691], ["Br", "4o", 0.2559, 0.2797, 0.1473]], "relaxed_in": "r²SCAN+rVV10", "starting_structure": "a calculated one from the Alexandria database"}, "values": {"filled_shells": {"Tl 6s": {"electrons_per_atom": 2.0, "centre_eV": -3.54, "lower_mark_eV": -5.1, "upper_mark_eV": -0.5}, "Tl 6p": {"electrons_per_atom": 0.9, "centre_eV": null, "lower_mark_eV": null, "upper_mark_eV": -1.7}, "Y 4d": {"electrons_per_atom": 1.7, "centre_eV": null, "lower_mark_eV": null, "upper_mark_eV": -1.3}, "Sn 5s": {"electrons_per_atom": 2.0, "centre_eV": -5.13, "lower_mark_eV": -7.2, "upper_mark_eV": -0.4}, "Sn 5p": {"electrons_per_atom": 1.4, "centre_eV": null, "lower_mark_eV": null, "upper_mark_eV": -2.2}, "Br 4p": {"electrons_per_atom": 5.4, "centre_eV": -2.3, "lower_mark_eV": -3.9, "upper_mark_eV": -1.0}}, "shares_within_0.3_eV_of_the_valence_band_top_percent": {"Br 4p": 67, "Sn 5s": 20, "Tl 6s": 9, "Y 4d": 1, "Sn 5p": 1, "the rest": 1}, "shares_within_0.3_eV_of_the_conduction_band_bottom_percent": {"Sn 5p": 64, "Y 4d": 16, "Br 4p": 7, "Tl 6p": 2, "the rest": 10}, "shares_of_the_highest_filled_state_percent": {"Br 4p": 64, "Tl 6s": 19, "Sn 5s": 15, "Sn 5p": 1, "the rest": 1}, "shares_of_the_lowest_empty_state_percent": {"Sn 5p": 77, "Br 4p": 6, "Y 4d": 5, "the rest": 11}}, "ground_state": {"method": "r²SCAN+rVV10", "program": "our DFT code", "energy_above_hull_meV_per_atom": 69, "magnetic_order": "none"}, "notes_on_the_results": {"notes": ["Part of Tl 6p lies far down, among the s bands, which pull its lower mark down to −14.6 eV, and can pull its centre too, which comes out at −4.83 eV, so neither is given as a value.", "Part of Y 4d lies far down, among the s bands, which pull its lower mark down to −13.6 eV, and can pull its centre too, which comes out at −3.75 eV, so neither is given as a value.", "Part of Sn 5p lies far down, among the s bands, which pull its lower mark down to −14.1 eV, and can pull its centre too, which comes out at −4.30 eV, so neither is given as a value."]}, "run_times": {"this_property": ["Our DFT code, r²SCAN+rVV10 single point with density of states (12 atoms, 48 k-points, 504-point k-mesh for the density of states): 46 s on 16 vCPUs (Intel Xeon)."]}}